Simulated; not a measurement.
{"formula": "Ca2Ge3O8", "space_group": "C2/m", "property": "point defect", "of": {"defect": "Ca on Ge's site", "site": ["Ge", "4h", 0, 0.2642, 0.5]}, "method": {"name": "HSE06 supercell at one k-point, with the atoms held where r²SCAN left them after a search in PBEsol, and corrected for its size", "program": "VASP 6.6.1, with our DFT code for the band gap and the permittivities, and pydefect 0.10.1 for the correction", "known_error": "This sort of defect wasn't checked systematically, but donors' levels deeper than 0.1 eV were 0.3 eV from measured ones on average, and anion vacancies' 0.5 eV; it binds localised holes less deeply than our study in r²SCAN, by up to 2 eV in the widest gaps."}, "notes": ["Charges from 0 to −2 were calculated, in a supercell of 78 atoms whose images lie 9.8 Å apart. There, at one mean-value k-point, away from Γ, VASP relaxed nine defect structures with PBEsol, and then, with r²SCAN, the best at each charge that the defect held. A relaxation stops, often at its first step in the second functional, once it is predicted to gain under 4 meV more in the first or 8 meV in the second, and that gain is counted. One that runs out of steps may have up to 50 meV left. The size correction (after Kumagai and Oba) uses a static permittivity of 8.2 to 12.4 by axis. Of two sites it is on the one that is lowest at a charge of −2, by 1.16 eV in PBEsol. Its other charges were started only there, and on another site its levels may differ.", "Only the nearest neighbours are listed, so longer bonds may be left out.", "The remaining notes are on the crystal's structure and ground state.", "The gap in r²SCAN is typically 20 to 30% too narrow, by our tests."], "caution": "Some of these results are doubtful; see the notes after them.", "values": {"host_band_gap_eV": 5.06, "stable_charges": [0, -1, -2], "further_charges_may_be_stable": true, "transition_levels": [{"charges": "0/-1", "above_valence_band_eV": null, "below_conduction_band_eV": null}, {"charges": "-1/-2", "above_valence_band_eV": 1.47, "below_conduction_band_eV": 3.59}]}, "structure": {"cell": {"a": 11.143, "b": 5.88, "c": 4.92, "beta": 110.17}, "sites": [["Ca", "4i", 0.2771, 0, 0.8354], ["Ge", "2a", 0, 0, 0], ["Ge", "4h", 0, 0.2642, 0.5], ["O", "4i", 0.0972, 0, 0.4031], ["O", "4i", 0.3948, 0, 0.5387], ["O", "8j", 0.0983, 0.2205, 0.8899]], "relaxed_in": "r²SCAN", "starting_structure": "a calculated one from the Open Quantum Materials Database"}, "ground_state": {"method": "r²SCAN", "program": "our DFT code", "energy_above_hull_meV_per_atom": 18, "magnetic_order": "none"}, "notes_on_the_results": {"notes": ["VASP then ran HSE06 on three of the defect's structures and on the perfect cell, with the atoms held. Those are the states that were stable in r²SCAN or might become so, and the hybrid hasn't tested any other charge. The valence-band top is the perfect cell's highest level, moved by r²SCAN's step from its k-point to the true top, and the gap of 5.1 eV is HSE06's by our DFT code.", "As the Fermi level rises through the gap, the defect's charge goes from 0 to −1, then −2. (0/−1) isn't settled: at a charge of 0, a further hole may well be held like the one before it, but this method can't show by how much. (−1/−2) lies 1.47 eV above the valence-band top and 3.59 eV below the conduction-band bottom. It isn't known whether the defect can turn positive.", "Counting from the valence-band top, the study from r²SCAN's energies, in the same gap, has (0/−1) not settled; (−1/−2) at 2.00 eV. That study's energy at a charge of −1 isn't plain r²SCAN's, whose self-interaction tends to spread a carrier. The trapped hole's energy is taken from its orbital, as calculated in the same structure without that carrier.", "At a charge of −2, it has 6 O at 2.22 to 2.36 Å, where Ge had 6 O at 1.87 to 2.04 Å. At a charge of −1, with one unpaired electron and 89% of the atoms' spin on two O, it has 6 O at 2.17 to 2.34 Å, where Ge had 6 O at 1.87 to 2.04 Å.", "With self-interaction taken out, the study in r²SCAN traps a hole 2.00 eV from the valence-band top, at a charge of −1. Methods can differ by half an eV or more on such a carrier, even on one structure.", "HSE06 often makes so wide a gap too narrow, by a few tenths of an eV or, in the widest, by over 2 eV, so levels may lie further from one edge or both than is given, and one just inside the true gap may be missed."]}, "run_times": {"this_property": ["Our DFT code, r²SCAN single point (13 atoms, 60 k-points): 5 s on 4 vCPUs (Intel Xeon).", "Our DFT code, HSE06 single point with band energies (13 atoms, 32 k-points, bands at 4 k-points): 42 s on 16 vCPUs (AMD EPYC).", "Our DFT code, r²SCAN single point with band energies (13 atoms, 135 k-points, bands at 4 k-points): 11 s on 4 vCPUs (AMD EPYC).", "Our DFT code, r²SCAN DFPT Γ-point phonons, permittivity and Born charges with their ground state (13 atoms, 60 k-points, further k-points of its own for the field's response): 46 s on 4 vCPUs (Intel Xeon 6975P-C).", "pydefect, finite-size charge corrections, 19 runs: 2 to 5 s each on 4 vCPUs (AMD EPYC), summing to 55 s.", "Its runs, timed or not, include those on the perfect crystal, and the semilocal search for the defect's structures."]}}